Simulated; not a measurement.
{"fragment": "CoCl2", "formula": "CoCl2", "covered_by": "Cl*, 10 in the cell, or 9.0 a nm²", "face": "CoSi₂(111)", "about": "Part of a network of reactions for the thermal atomic layer deposition of CoSi2 on itself. The slab was cut from the crystal at rev-vdW-DF2's lattice (a = 5.349 Å), and is 10.7 Å thick, with its lowest 50% of atoms held and Si outermost. In rev-vdW-DF2 it had the lowest surface energy of 18 endings of 9 low-index faces that aren't polar, each in its smallest cell, at chemical potentials midway between those of the film's equilibria with its two neighbouring solids. In rev-vdW-DF2's tests of this slab with Cl, CO and an adatom, a finer k-mesh than the energies' moved an energy of adsorption by up to 0.02 eV (1.6%), a wider cell (where the site was the same) by 0.01 eV (1.2%), and more held layers by 0.09 eV (7.5%), where the percentages are of those energies' mean size.", "method": "Plane-wave PAW DFT in our DFT code. rev-vdW-DF2 made the structures and vibrations, from starts that learned potentials proposed, and r²SCAN+rVV10, optB88-vdW and RPBE are single points on those structures. optB88-vdW is close kin to rev-vdW-DF2, so their agreement shows little. RPBE has no dispersion, so it binds large fragments too weakly, to the slab and to each other. A star marks what is adsorbed. Energies are electronic, with no zero-point energy unless they say so. PET-MAD ran with D3 dispersion. The slab is Co36Si72, with its lowest 54 atoms held, in a cell of 1.12 nm² by 32.5 Å, with a dipole correction. Its k-mesh is 2×2 shifted for structures and 3×3 shifted for energies, which are extrapolated from a Gaussian smearing of 0.2 eV. Each energy had a search for lower electronic states. rev-vdW-DF2's also tested for a magnet, and the other methods have spin only where it found one. In a bond or a structure the slab's atoms are marked (s) and the layer's (l), and z is from the slab's highest atom under the layer alone. Atoms count as bonded within 1.22 times the sum of their covalent radii plus 0.1 Å, and hollows of different stacking aren't told apart. Wavenumbers are with the slab held still, so by the reduced mass the stretch of a bond to one of its atoms is too low, by up to about half where that atom is much the lighter. The layer is held still too, so the stretch of a heavy atom's bond to one of its light atoms can be several times too low. The layer's copies are spectators, and whatever the equation names is added to them. Every structure has that same count, which stay whole on the slab but are arranged anew, and its energy is taken against the layer alone, as its own search arranged it, which needn't be the lowest way. What is added can squeeze the spectators into the rest of a small cell, which can cost more than on a wide face at this coverage. Only a metal atom that is added, bare or in a complex, may bond to spectators, and not if one of its ligands is their like. Any other bond to one counts as another species, and so as another step. Whether such a layer would form, or last at a process's temperature, isn't tested here.", "the_layer_alone_in_rev-vdW-DF2": {"copies_by_their_bonds": {"Cl to 1 Si": 9, "Cl to 1 Co and 1 Si": 1}, "it_rebuilds_the_face": "It moves atoms of the slab by up to about 1.5 Å."}, "known_errors": ["Against 9 binding energies of H, O and small molecules on Ru, Rh and Ir, derived from measurements, the mean absolute error was 0.33 eV (29% of the mean size) in rev-vdW-DF2, 0.49 (43%) in r²SCAN+rVV10, 0.33 (29%) in optB88-vdW and 0.29 (25%) in RPBE. In rev-vdW-DF2, all of them were too strong. RPBE's error is mostly that of NH₃ and two alkanes, which it binds too weakly or not at all. In rev-vdW-DF2, 7 differences between them of over 0.2 eV (0.61 on average) were 25% off, and 100% had the right sign. So rev-vdW-DF2 missed our pass mark (0.2 eV and 25%, with differences under 50% off and 85% right in sign). Trends between faces are barely tested. No measured case had a halogen, a precursor or a large ligand, or was on Mo or a compound.", "In all 26 whole reactions that were checked against tabulated enthalpies (of metal halides, carbonyls and RuO₄), all four methods put the way from the gaseous precursor to the film too far uphill, by a mean 1.6 to 1.9 eV a molecule (47% to 57% of the mean size). Their spread doesn't show this error, and how it's shared among the steps is unknown.", "That check is of clean faces. Among spectators only two values were checked, water's binding among O on Ru and CO's barrier to burning among O on Rh (with 0.44 of a layer, against the measured 0.5), and the mean absolute error was 0.18 eV (20% of the mean size) in rev-vdW-DF2, 0.33 (37%) in r²SCAN+rVV10, 0.18 (21%) in optB88-vdW and 0.27 (30%) in RPBE. These are too few for a pass.", "A lower arrangement may exist. A fragment that is no step's reactant has seldom had such a start.", "Of 161 random states and tops on covered faces, a search twice as long from another seed found one lower by over 0.1 eV for 29 (18%), by 1.12 eV at most, and only a higher one for 25. It found one for 1 of the 2 that had none.", "In 14 random cases with no spin in the narrower cells, VASP's r²SCAN+rVV10 gave the saddles' heights over their two ends within 0.008 eV of this program's on average (1.0% of their mean size), and 0.04 eV at worst."], "search": "The learned potential PET-MAD relaxed 112 starts, and then 96 changes to the lowest. The starts brought the free molecule down onto the layer or into a hole in it, or took its poses from the clean face, so a lower form may lie behind a barrier. Some were set aside, as it bonded to a spectator (80 starts); a spectator rose out of contact with the slab (7 starts); one of the slab's atoms left its site (1 start). Another learned potential relaxed the lowest again. DFT relaxed 6 of the proposed structures.", "reaction": "CoCl2(g) → CoCl2*", "its_energy_eV": {"covered": {"rev-vdW-DF2": -0.99, "r²SCAN+rVV10": 0.11, "optB88-vdW": -1.07, "RPBE": 1.05, "range": "2.12 eV, 263% of their mean size (1.18 eV without RPBE)", "signs": "differ"}, "clean": {"rev-vdW-DF2": -3.55, "r²SCAN+rVV10": -2.99, "optB88-vdW": -3.37, "RPBE": -2.37}}, "rise_from_the_clean_face_eV": {"rev-vdW-DF2": 2.56, "r²SCAN+rVV10": 3.09, "optB88-vdW": 2.3, "RPBE": 3.42, "range": "1.12 eV, 39% of their mean size (0.79 eV without RPBE)", "signs": "agree"}, "in_rev-vdW-DF2": {"bonded": "Co to 3 Co and 4 Si; Cl to 1 Si", "bonded_on_the_clean_face": "Co to 3 Co and 4 Si; Cl to 1 Si (×2)", "bonds_to_the_slab_Å": {"Co1–Si(s)": [2.27, 2.37, 2.4, 2.46], "Co1–Co(s)": [2.6, 2.67, 2.74], "Cl2–Si(s)": [2.13]}, "own_bonds_Å": {"Co1–Cl2": 2.45, "Co1–Cl3": 2.14}, "bader_charge_e": -0.85, "bader_charges_e": {"Co1": 0.2, "Cl2": -0.6, "Cl3": -0.45}, "work_function_eV": {"the_layer_alone": 5.88, "with_it": 5.94}, "moment_of_the_cell_μB": 0.65, "to_the_nearest_spectators_Å": ["Cl3–Cl(l) 3.19", "Co1–Cl(l) 3.19", "Cl3–Cl(l) 3.28"], "structure_Å": "Co1 0.00 0.00 0.41; Cl2 -1.93 0.93 1.59; Cl3 0.80 -0.40 2.35; Si(s) 0.01 0.07 -2.06; Co(s) 1.85 -1.07 -1.31; Co(s) 0.15 2.13 -1.08; Co(s) -1.81 -1.08 -1.23; Si(s) 0.05 -2.10 -0.47; Si(s) -1.91 1.13 -0.52; Si(s) 1.96 0.99 -0.49; Cl(l) 3.45 -1.99 1.58; Cl(l) 0.27 3.13 0.97; Cl(l) 3.26 1.38 1.10"}, "doubts": ["Some of these results are doubtful; see the notes after them."], "notes_on_the_results": {"doubts": ["CoCl2*, with the layer, moves an atom of the slab by about 1.22 Å, so it doesn't simply lie on the face as that was cut.", "In rev-vdW-DF2 2 of 6 starts of CoCl2* didn't stay as they were. The lowest of those became CoCl* + Cl*, 0.32 eV above the given state, which may be short-lived."]}, "run_times": ["a search for a fragment's layers with the learned potential PET-MAD (126 atoms): 2,509 s on 16 vCPUs (AMD EPYC).", "anneals by molecular dynamics, and relaxations with a learned potential, and not DFT (118 atoms): 99 s on one shared H100.", "relaxations with a learned potential, and not DFT, 2 runs (118 to 121 atoms): 2 s each on one shared H100.", "rev-vdW-DF2 relaxation of a slab in our DFT code, 11 runs (118 to 121 atoms): 76 to 2,501 s each on 16 vCPUs (AMD EPYC, Intel Xeon).", "rev-vdW-DF2 single point on a slab in our DFT code, with a search for lower electronic states, 3 runs (118 atoms): 45 to 479 s each on 16 vCPUs (AMD EPYC, Intel Xeon).", "a search for a fragment's poses with the learned potential PET-MAD (111 atoms): 1,272 s on 16 vCPUs (AMD EPYC).", "a search for a fragment's poses among spectators with the learned potential PET-MAD (121 atoms): 2,640 s on 16 vCPUs (Intel Xeon).", "r²SCAN+rVV10 single point on a slab in our DFT code, with a search for lower electronic states (118 atoms): 171 s on 16 vCPUs (AMD EPYC).", "optB88-vdW single point on a slab in our DFT code, with a search for lower electronic states (118 atoms): 106 s on 16 vCPUs (Intel Xeon).", "RPBE single point on a slab in our DFT code, with a search for lower electronic states (118 atoms): 114 s on 16 vCPUs (Intel Xeon).", "rev-vdW-DF2 single point on a slab in our DFT code, with a search for lower electronic states (121 atoms): 402 s on 32 vCPUs (Intel Xeon).", "rev-vdW-DF2 force constants of an adsorbate by finite differences in our DFT code (121 atoms): 808 s on 16 vCPUs (AMD EPYC).", "r²SCAN+rVV10 single point on a slab in our DFT code, with a search for lower electronic states (121 atoms): 299 s on 32 vCPUs (AMD EPYC).", "optB88-vdW single point on a slab in our DFT code, with a search for lower electronic states (121 atoms): 242 s on 32 vCPUs (AMD EPYC).", "RPBE single point on a slab in our DFT code, with a search for lower electronic states (121 atoms): 153 s on 32 vCPUs (AMD EPYC)."]}